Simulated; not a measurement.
{"subject": "A step of wet etching: the Si–O bond of Si(OH)₂F–OH, attacked in water by two HF, with 3 further water molecules", "context": "The molecule can be a dissolved product of etching. The etchant is met in concentrated HF. Clusters and etchants are crossed systematically, so this needn't be a workable etch, and one step's rate isn't a film's etch rate.", "cluster_smiles": "O[Si:1](O)(F)[OH:2]", "etchant_smiles": "[FH:3].F", "numbered_atoms": "1 is the centre, 2 leaves it, and 3 or an atom like it attacks. Protons on N, O, S and halogens are free to move, so the names are of the starting forms.", "total_charge": 0, "method": {"search": "A learned potential (OrbMol-v2), with a correction for the solvent that we fitted to DFT, searched at random for the complexes, intermediates and saddles, with protons passing directly or by way of the other molecules. It kept only paths on which the named etchant breaks the named bond, though a water may bind the centre too, and which leave the cluster's other bonds whole. So an attack by another of the molecules, on another bond or on a capping group may be faster. Most of that search ran on a quicker network that we taught to copy the potential, which then refined the lowest. All structures are closed shells, so no path by way of radicals, or of the solid's own electrons and holes, was searched.", "structures_and_vibrations": "B3LYP-D4 in PySCF, in a C-PCM continuum of water with SMD's radii (but at least 2 Å for metals), then converged the lowest candidates, followed each saddle downhill to both its ends by relaxations in short steps, and gave the vibrations, by differences of its forces. Its basis is def2-SVP on H to F, and def2-TZVP on heavier atoms without the main groups' f functions, with diffuse functions on N, chalcogens and halogens. Every structure, vibration and energy here is from DFT or beyond. ", "energies": "Final energies are single points by PySCF, in the def2-TZVPD basis with density fitting, in SMD's continuum of water at 25 °C, with SMD18's radii for Br and I and at least 2 Å for each metal. Elements past Kr have def2's scalar-relativistic core potentials, and there is no other relativity, no spin–orbit coupling and no counterpoise correction. The second continuum is C-PCM, with 1.2 times the van der Waals radii (1.32 Å for H, and at least 2.4 Å for metals) and no surface tensions. The values in a vacuum are on the same structures. There most ions with two or more negative charges don't bind their last electrons, which only the basis holds in. CCSD(T) is a composite estimate of its basis limit in a vacuum, with ωB97M-V's solvation energy added: Hartree–Fock in quadruple zeta, MP2's correlation extrapolated from triple and quadruple zeta (both by PySCF), and Psi4's DLPNO-CCSD(T) less its local MP2 in triple zeta, with its normal cut-offs, but for a tight one on pairs and looser ones on triples. The bases are jun-cc-pV(n+d)Z for H, B to F and Al to Cl, cc-pwCVnZ for the d block, and aug-cc-pwCVnZ less its highest diffuse shell for the heavier p block, with core potentials from Cu on. The d block's outer cores and the heavier p block's d shells are correlated, and other cores are frozen. On 14 small reactions of ours, the local approximation was 0.014 eV (0.6% of their mean size) from canonical CCSD(T) on average, and at most 0.04 eV (3%), and bound every complex a little too weakly.", "charges_and_bond_orders": "Charges, Wiberg's bond orders (both in intrinsic atomic orbitals) and frontier levels are ωB97M-V's in SMD. Atoms are numbered by their lines in that point's own structure, and angles are in degrees.", "free_energies": "A free energy adds to each method's energy the zero-point and thermal terms of a rigid rotor and harmonic oscillator, with Grimme's free-rotor entropy for soft modes, at 1 mol/L. Each state is the lowest arrangement that was found for it, with no symmetry number or entropy of conformers, so values are for one bond. Changes of conformer and of hydrogen bonds, the moves of protons away from an intermediate's centre or within the reactants' and products' complexes, and a metal's uptake of water are all taken to be fast.", "barriers_and_rates": "The barrier is the largest rise in free energy along the path, from the separate reactants, their complex, or any intermediate that is reached before that rise's top. B3LYP-D4, with estimated thermal terms, judges which minima off the path are so reached. But where such a minimum seemed deep enough to raise the barrier, and its way in lay within about 30 kJ/mol of that top, ωB97M-V at 25 °C settles it for all methods. Every method's barrier is along the path that is lowest by ωB97M-V, which needn't be its own lowest. Rates are Eyring's, with no tunnelling or recrossing. The continuum is that of pure water at 25 °C at every temperature, which is a rough stand-in for a hot or concentrated bath, and its own entropy is counted in the energy. Bringing molecules together costs a gas's entropy here, so a barrier from the separate reactants probably grows too fast with temperature, by roughly 15 kJ/mol in 100 K, and these rates give no reliable activation energy."}, "known_errors": "These calculations missed their check against measurements, in every method. On 31 measured rates of molecules in water, ωB97M-V's barriers are 13 kJ/mol (17%) off on average, which is over a hundredfold in rate. It orders 49 of 53 clearly different pairs of molecules' rates rightly, but its differences are about as far off as the measured ones are large. Against 19 etch rates of Si, Ge and their compounds, each taken as one site's barrier, it's 27 kJ/mol (30%) off, and orders only 16 of 21 clear pairs rightly, so it doesn't predict selectivities. Its 22 activation energies are 30 kJ/mol (51%) too low on average. No molecule tested an oxidation, fluoride's attack on Si, or any bond of Si or Ge but Si–O, and nothing tested HfO₂, ZrO₂, a low-k film or any III–V compound but AlN. For Si–O bonds, ωB97M-V's barriers are 13 kJ/mol (19%) too high on average for four methylsiloxanes with H₃O⁺ and OH⁻, but 30 (30%) too low against six etch rates of silica. In our own tests, three new searches in place of the one, with an earlier and less thorough way of following them up, moved 102 barriers by 4 kJ/mol (6%) on average, 13 of them by over 10, and by at most 26. Converging and vibrating the structures again in a triple-zeta basis on every atom moved 21 smaller cases' barriers by 1.2 kJ/mol (1.4%) on average, and by at most 4. The forces leave out the grid's response. Adding it, on a finer grid, moved 34 structures' free energies by 0.3 kJ/mol on average (0.4% of a typical barrier), and by at most 3.", "separate_reactants": {"about": "The zero of every level is the cluster alone at 1 mol/L, and the etchant together with its waters at 1 mol/L, each in the continuum. That leaves out the coming together of HF and HF from a dilute bath, whose free energy is +4 kJ/mol by ωB97M-V at 1 mol/L, from three waters round each.", "cluster": {"centre": "Si2", "centre's_charge": 2.03, "centre's_neighbours": [{"atoms": "Si2–O4", "group": "OH, which leaves", "length_ang": 1.617, "bond_order": 0.77, "charge": -0.91, "hydrogen_bonds_accepted": 0}, {"atoms": "Si2–O1", "group": "OH", "length_ang": 1.621, "bond_order": 0.77, "charge": -0.91, "hydrogen_bonds_accepted": 0, "angle_from_the_leaving_atom": 104}, {"atoms": "Si2–O3", "group": "OH", "length_ang": 1.624, "bond_order": 0.77, "charge": -0.92, "hydrogen_bonds_accepted": 0, "angle_from_the_leaving_atom": 110}, {"atoms": "Si2–F5", "group": "F", "length_ang": 1.612, "bond_order": 0.62, "charge": -0.59, "hydrogen_bonds_accepted": 0, "angle_from_the_leaving_atom": 111}], "highest_filled_eV": -11.903, "lowest_empty_eV": 0.567}, "etchant_with_its_waters": {"molecules": "2 HF + 3 H₂O", "highest_filled_eV": -11.835}}, "mechanism": "associative: the centre takes a new group, and the bond breaks afterwards", "lowest_path_found": [{"point": "the reactants' complex", "molecules": "SiH₃O₃F + 2 HF + 3 H₂O", "free_energy_at_25_C_kJ_per_mol": {"ωB97M-V": 20.1, "PBE0-D3(BJ)": 14.5, "r²SCAN-D4": 13.1, "LC-ωPBE-D3(BJ)": 20.4, "CCSD(T)": 21.9, "ωB97M-V in C-PCM": 21.4}, "energy_without_thermal_terms_by_ωB97M-V_kJ_per_mol": -36.3, "centre": "Si2", "centre's_charge": 2.01, "centre's_neighbours": [{"atoms": "Si2–O5", "group": "OH, which leaves", "length_ang": 1.626, "bond_order": 0.75, "charge": -0.9, "hydrogen_bonds_accepted": 1}, {"atoms": "Si2–O1", "group": "OH", "length_ang": 1.627, "bond_order": 0.76, "charge": -0.92, "hydrogen_bonds_accepted": 0, "angle_from_the_leaving_atom": 109}, {"atoms": "Si2–O3", "group": "OH", "length_ang": 1.616, "bond_order": 0.8, "charge": -0.93, "hydrogen_bonds_accepted": 0, "angle_from_the_leaving_atom": 113}, {"atoms": "Si2–F4", "group": "F", "length_ang": 1.605, "bond_order": 0.62, "charge": -0.59, "hydrogen_bonds_accepted": 0, "angle_from_the_leaving_atom": 110}], "imaginary_modes_counted_as_real_per_cm": ["16i"]}, {"point": "saddle 1", "what": "Between the two ends of its descents, Si2–F6 forms, H13 moves from O10 to O5, H16 moves from O8 to F7, H19 moves from F6 to O8 and H21 moves from F7 to O10.", "unstable_mode_per_cm": "229i", "that_mode_mostly_changes": ["Si2–F6", "F6–H19", "O8–H19"], "free_energy_at_25_C_kJ_per_mol": {"ωB97M-V": 44.7, "PBE0-D3(BJ)": 46.5, "r²SCAN-D4": 36.7, "LC-ωPBE-D3(BJ)": 46.7, "CCSD(T)": 54.0, "ωB97M-V in C-PCM": 53.1}, "energy_without_thermal_terms_by_ωB97M-V_kJ_per_mol": -9.2, "centre": "Si2", "centre's_charge": 1.97, "centre's_neighbours": [{"atoms": "Si2–O5", "group": "OH, which leaves", "length_ang": 1.646, "bond_order": 0.71, "charge": -0.9, "hydrogen_bonds_accepted": 1}, {"atoms": "Si2–O1", "group": "OH", "length_ang": 1.642, "bond_order": 0.74, "charge": -0.92, "hydrogen_bonds_accepted": 0, "angle_from_the_leaving_atom": 117}, {"atoms": "Si2–O3", "group": "OH", "length_ang": 1.643, "bond_order": 0.75, "charge": -0.92, "hydrogen_bonds_accepted": 0, "angle_from_the_leaving_atom": 118}, {"atoms": "Si2–F4", "group": "F", "length_ang": 1.643, "bond_order": 0.56, "charge": -0.62, "hydrogen_bonds_accepted": 0, "angle_from_the_leaving_atom": 100}, {"atoms": "Si2–F6", "group": "F", "length_ang": 2.181, "bond_order": 0.21, "charge": -0.6, "hydrogen_bonds_accepted": 1, "angle_from_the_leaving_atom": 82}], "other_changing_bonds": [{"atoms": "F6–H19", "length_ang": 1.216, "bond_order": 0.34}, {"atoms": "F7–H21", "length_ang": 1.085, "bond_order": 0.47}, {"atoms": "O8–H19", "length_ang": 1.139, "bond_order": 0.48}, {"atoms": "O10–H21", "length_ang": 1.279, "bond_order": 0.36}]}, {"point": "intermediate 1", "what": "an adduct", "molecules": "SiH₄O₃F₂ + HF + 3 H₂O", "free_energy_at_25_C_kJ_per_mol": {"ωB97M-V": 13.3, "PBE0-D3(BJ)": 17.4, "r²SCAN-D4": 10.7, "LC-ωPBE-D3(BJ)": 17.9, "CCSD(T)": 15.2, "ωB97M-V in C-PCM": 16.6}, "energy_without_thermal_terms_by_ωB97M-V_kJ_per_mol": -61.0, "note": "It's the same molecule as intermediate 3, but for its conformer and any protons away from the centre, with a like group named as the one that leaves. So no saddle need be crossed between them.", "centre": "Si2", "centre's_charge": 1.99, "centre's_neighbours": [{"atoms": "Si2–O5", "group": "OH₂, which leaves", "length_ang": 1.854, "bond_order": 0.42, "charge": -0.72, "hydrogen_bonds_accepted": 0}, {"atoms": "Si2–O1", "group": "OH", "length_ang": 1.654, "bond_order": 0.73, "charge": -0.92, "hydrogen_bonds_accepted": 0, "angle_from_the_leaving_atom": 86}, {"atoms": "Si2–O3", "group": "OH", "length_ang": 1.669, "bond_order": 0.69, "charge": -0.88, "hydrogen_bonds_accepted": 1, "angle_from_the_leaving_atom": 89}, {"atoms": "Si2–F4", "group": "F", "length_ang": 1.632, "bond_order": 0.59, "charge": -0.6, "hydrogen_bonds_accepted": 0, "angle_from_the_leaving_atom": 86}, {"atoms": "Si2–F7", "group": "F", "length_ang": 1.689, "bond_order": 0.53, "charge": -0.64, "hydrogen_bonds_accepted": 0, "angle_from_the_leaving_atom": 177}]}, {"point": "saddle 2", "what": "Between the two ends of its descents, Si2–O5 breaks.", "unstable_mode_per_cm": "136i", "that_mode_mostly_changes": ["Si2–O5"], "free_energy_at_25_C_kJ_per_mol": {"ωB97M-V": 23.6, "PBE0-D3(BJ)": 30.3, "r²SCAN-D4": 23.2, "LC-ωPBE-D3(BJ)": 32.5, "CCSD(T)": 24.6, "ωB97M-V in C-PCM": 25.5}, "energy_without_thermal_terms_by_ωB97M-V_kJ_per_mol": -46.8, "centre": "Si2", "centre's_charge": 2.0, "centre's_neighbours": [{"atoms": "Si2–O5", "group": "OH₂, which leaves", "length_ang": 2.208, "bond_order": 0.24, "charge": -0.73, "hydrogen_bonds_accepted": 0}, {"atoms": "Si2–O1", "group": "OH", "length_ang": 1.63, "bond_order": 0.76, "charge": -0.9, "hydrogen_bonds_accepted": 1, "angle_from_the_leaving_atom": 88}, {"atoms": "Si2–O3", "group": "OH", "length_ang": 1.635, "bond_order": 0.76, "charge": -0.91, "hydrogen_bonds_accepted": 0, "angle_from_the_leaving_atom": 83}, {"atoms": "Si2–F4", "group": "F", "length_ang": 1.614, "bond_order": 0.61, "charge": -0.59, "hydrogen_bonds_accepted": 0, "angle_from_the_leaving_atom": 80}, {"atoms": "Si2–F6", "group": "F", "length_ang": 1.639, "bond_order": 0.57, "charge": -0.62, "hydrogen_bonds_accepted": 0, "angle_from_the_leaving_atom": 175}]}, {"point": "the products' complex", "molecules": "SiH₂O₂F₃⁻ + H₃O⁺ + 3 H₂O", "free_energy_at_25_C_kJ_per_mol": {"ωB97M-V": -8.4, "PBE0-D3(BJ)": -5.5, "r²SCAN-D4": -13.8, "LC-ωPBE-D3(BJ)": -2.1, "CCSD(T)": -7.2, "ωB97M-V in C-PCM": -2.4}, "energy_without_thermal_terms_by_ωB97M-V_kJ_per_mol": -87.4, "centre": "Si2", "centre's_charge": 2.01, "centre's_neighbours": [{"atoms": "Si2–O5", "group": "OH₃, which leaves", "length_ang": 4.491, "bond_order": 0, "charge": -0.62, "hydrogen_bonds_accepted": 0}, {"atoms": "Si2–O1", "group": "OH", "length_ang": 1.675, "bond_order": 0.68, "charge": -0.88, "hydrogen_bonds_accepted": 1}, {"atoms": "Si2–O3", "group": "OH", "length_ang": 1.675, "bond_order": 0.68, "charge": -0.88, "hydrogen_bonds_accepted": 1}, {"atoms": "Si2–F4", "group": "F", "length_ang": 1.639, "bond_order": 0.59, "charge": -0.6, "hydrogen_bonds_accepted": 0}, {"atoms": "Si2–F6", "group": "F", "length_ang": 1.708, "bond_order": 0.51, "charge": -0.65, "hydrogen_bonds_accepted": 0}, {"atoms": "Si2–F7", "group": "F", "length_ang": 1.704, "bond_order": 0.48, "charge": -0.62, "hydrogen_bonds_accepted": 1}]}], "barrier": {"at_25_C_kJ_per_mol": {"ωB97M-V": 44.7, "PBE0-D3(BJ)": 46.5, "r²SCAN-D4": 36.7, "LC-ωPBE-D3(BJ)": 46.7, "CCSD(T)": 54.0, "ωB97M-V in C-PCM": 53.1}, "range_over_the_methods_kJ_per_mol": 17.3, "that_range_as_percent_of_ωB97M-V's_barrier": 39, "by_ωB97M-V_it_runs": "from the separate reactants to saddle 1", "its_parts_by_ωB97M-V_kJ_per_mol": {"energy_in_a_vacuum": 4.8, "the_continuum": -14.0, "zero_point_energy": 3.9, "thermal_enthalpy": -0.6, "minus_T_times_entropy": 50.6}, "the_same_rise_by_the_structures'_B3LYP-D4_kJ_per_mol": 45.2}, "rates": [{"celsius": 25, "barrier_by_ωB97M-V_kJ_per_mol": 44.7, "log10_of_the_rate_per_second_with_1_mol_per_L_of_etchant_with_its_parts_together": {"ωB97M-V": 5.0, "PBE0-D3(BJ)": 4.6, "r²SCAN-D4": 6.4, "LC-ωPBE-D3(BJ)": 4.6, "CCSD(T)": 3.3, "ωB97M-V in C-PCM": 3.5}}, {"celsius": 80, "barrier_by_ωB97M-V_kJ_per_mol": 54.8, "log10_of_the_rate_per_second_with_1_mol_per_L_of_etchant_with_its_parts_together": {"ωB97M-V": 4.8, "PBE0-D3(BJ)": 4.5, "r²SCAN-D4": 6.0, "LC-ωPBE-D3(BJ)": 4.5, "CCSD(T)": 3.4, "ωB97M-V in C-PCM": 3.5}}], "another_path": {"mechanism": "associative: the centre takes a new group, and the bond breaks afterwards", "points": ["the reactants' complex", {"point": "saddle 3", "what": "Between the two ends of its descents, Si2–F7 forms.", "unstable_mode_per_cm": "119i", "that_mode_mostly_changes": ["Si2–F7"], "free_energy_at_25_C_kJ_per_mol": {"ωB97M-V": 46.1, "PBE0-D3(BJ)": 47.2, "r²SCAN-D4": 39.6, "LC-ωPBE-D3(BJ)": 50.4, "CCSD(T)": 55.2, "ωB97M-V in C-PCM": 54.7}, "energy_without_thermal_terms_by_ωB97M-V_kJ_per_mol": -24.5, "centre": "Si2", "centre's_charge": 1.99, "centre's_neighbours": [{"atoms": "Si2–O5", "group": "OH, which leaves", "length_ang": 1.644, "bond_order": 0.72, "charge": -0.89, "hydrogen_bonds_accepted": 1}, {"atoms": "Si2–O1", "group": "OH", "length_ang": 1.629, "bond_order": 0.77, "charge": -0.91, "hydrogen_bonds_accepted": 0, "angle_from_the_leaving_atom": 119}, {"atoms": "Si2–O3", "group": "OH", "length_ang": 1.653, "bond_order": 0.7, "charge": -0.87, "hydrogen_bonds_accepted": 1, "angle_from_the_leaving_atom": 116}, {"atoms": "Si2–F4", "group": "F", "length_ang": 1.62, "bond_order": 0.59, "charge": -0.61, "hydrogen_bonds_accepted": 0, "angle_from_the_leaving_atom": 98}, {"atoms": "Si2–F7", "group": "F", "length_ang": 2.326, "bond_order": 0.16, "charge": -0.64, "hydrogen_bonds_accepted": 1, "angle_from_the_leaving_atom": 81}]}, {"point": "intermediate 2", "what": "an adduct", "molecules": "SiH₃O₃F₂⁻ + HF + H₃O⁺ + 2 H₂O", "free_energy_at_25_C_kJ_per_mol": {"ωB97M-V": 20.6, "PBE0-D3(BJ)": 20.8, "r²SCAN-D4": 11.3, "LC-ωPBE-D3(BJ)": 22.9, "CCSD(T)": 26.4, "ωB97M-V in C-PCM": 29.2}, "energy_without_thermal_terms_by_ωB97M-V_kJ_per_mol": -53.2, "centre": "Si2", "centre's_charge": 1.96, "centre's_neighbours": [{"atoms": "Si2–O5", "group": "OH, which leaves", "length_ang": 1.695, "bond_order": 0.64, "charge": -0.85, "hydrogen_bonds_accepted": 1}, {"atoms": "Si2–O1", "group": "OH", "length_ang": 1.666, "bond_order": 0.72, "charge": -0.92, "hydrogen_bonds_accepted": 0, "angle_from_the_leaving_atom": 121}, {"atoms": "Si2–O3", "group": "OH", "length_ang": 1.685, "bond_order": 0.66, "charge": -0.87, "hydrogen_bonds_accepted": 1, "angle_from_the_leaving_atom": 118}, {"atoms": "Si2–F4", "group": "F", "length_ang": 1.708, "bond_order": 0.47, "charge": -0.63, "hydrogen_bonds_accepted": 1, "angle_from_the_leaving_atom": 89}, {"atoms": "Si2–F7", "group": "F", "length_ang": 1.721, "bond_order": 0.49, "charge": -0.66, "hydrogen_bonds_accepted": 0, "angle_from_the_leaving_atom": 90}]}, {"point": "saddle 4", "what": "Between the two ends of its descents, H20 moves from O10 to O1.", "unstable_mode_per_cm": "374i", "that_mode_mostly_changes": ["O1–H20", "O10–H20"], "free_energy_at_25_C_kJ_per_mol": {"ωB97M-V": 27.9, "PBE0-D3(BJ)": 27.2, "r²SCAN-D4": 18.2, "LC-ωPBE-D3(BJ)": 29.8, "CCSD(T)": 31.5, "ωB97M-V in C-PCM": 34.9}, "energy_without_thermal_terms_by_ωB97M-V_kJ_per_mol": -36.6, "centre": "Si2", "centre's_charge": 1.98, "centre's_neighbours": [{"atoms": "Si2–O5", "group": "OH, which leaves", "length_ang": 1.66, "bond_order": 0.73, "charge": -0.92, "hydrogen_bonds_accepted": 0}, {"atoms": "Si2–O1", "group": "OH", "length_ang": 1.807, "bond_order": 0.49, "charge": -0.81, "hydrogen_bonds_accepted": 1, "angle_from_the_leaving_atom": 93}, {"atoms": "Si2–O3", "group": "OH", "length_ang": 1.678, "bond_order": 0.68, "charge": -0.87, "hydrogen_bonds_accepted": 1, "angle_from_the_leaving_atom": 122}, {"atoms": "Si2–F4", "group": "F", "length_ang": 1.692, "bond_order": 0.52, "charge": -0.65, "hydrogen_bonds_accepted": 0, "angle_from_the_leaving_atom": 90}, {"atoms": "Si2–F7", "group": "F", "length_ang": 1.649, "bond_order": 0.56, "charge": -0.59, "hydrogen_bonds_accepted": 1, "angle_from_the_leaving_atom": 119}], "other_changing_bonds": [{"atoms": "O1–H20", "length_ang": 1.264, "bond_order": 0.37}, {"atoms": "O10–H20", "length_ang": 1.16, "bond_order": 0.47}]}, {"point": "intermediate 3", "what": "an adduct", "molecules": "SiH₄O₃F₂ + HF + 3 H₂O", "free_energy_at_25_C_kJ_per_mol": {"ωB97M-V": 13.4, "PBE0-D3(BJ)": 17.3, "r²SCAN-D4": 10.6, "LC-ωPBE-D3(BJ)": 17.9, "CCSD(T)": 15.2, "ωB97M-V in C-PCM": 16.7}, "energy_without_thermal_terms_by_ωB97M-V_kJ_per_mol": -60.7, "note": "It's the same molecule as intermediate 1, but for its conformer and any protons away from the centre, with a like group named as the one that leaves. So no saddle need be crossed between them.", "centre": "Si2", "centre's_charge": 1.99, "centre's_neighbours": [{"atoms": "Si2–O5", "group": "OH, which leaves", "length_ang": 1.654, "bond_order": 0.73, "charge": -0.92, "hydrogen_bonds_accepted": 0}, {"atoms": "Si2–O1", "group": "OH₂", "length_ang": 1.852, "bond_order": 0.42, "charge": -0.72, "hydrogen_bonds_accepted": 0, "angle_from_the_leaving_atom": 86}, {"atoms": "Si2–O3", "group": "OH", "length_ang": 1.668, "bond_order": 0.69, "charge": -0.88, "hydrogen_bonds_accepted": 1, "angle_from_the_leaving_atom": 122}, {"atoms": "Si2–F4", "group": "F", "length_ang": 1.633, "bond_order": 0.59, "charge": -0.6, "hydrogen_bonds_accepted": 0, "angle_from_the_leaving_atom": 121}, {"atoms": "Si2–F7", "group": "F", "length_ang": 1.689, "bond_order": 0.53, "charge": -0.64, "hydrogen_bonds_accepted": 0, "angle_from_the_leaving_atom": 94}]}, "intermediate 1", "saddle 2", "the products' complex"], "barrier_at_25_C_kJ_per_mol": {"ωB97M-V": 46.1, "PBE0-D3(BJ)": 47.2, "r²SCAN-D4": 39.6, "LC-ωPBE-D3(BJ)": 50.4, "CCSD(T)": 55.2, "ωB97M-V in C-PCM": 54.7}}, "net_reaction": {"about": "That bond's reaction with the neutral reagent, between separate molecules in the continuum with no explicit water, each at 1 mol/L but for water, which is pure. Against eight measured equilibria, ωB97M-V's net reactions are 28 kJ/mol (109%) too favourable for the four in which HF replaces a borate's OH, and 6 (47%) off on average for the rest. Against the NBS tables (Wagman et al., J. Phys. Chem. Ref. Data 11, Suppl. 2, 1982), ωB97M-V in SMD hydrates a lone HF 14 kJ/mol (43%) too weakly, and a water 4 kJ/mol (16%) too strongly, which by itself makes the side with HF too high.", "smiles": "F + O[Si](O)(O)F >> O + O[Si](O)(F)F", "free_energy_at_25_C_kJ_per_mol": {"ωB97M-V": -28.8, "PBE0-D3(BJ)": -27.6, "r²SCAN-D4": -31.4, "LC-ωPBE-D3(BJ)": -27.3, "CCSD(T)": -30.2, "ωB97M-V in C-PCM": -26.2}, "energy_without_thermal_terms_by_ωB97M-V_kJ_per_mol": -37.9}, "other_saddles_or_held_points": {"about": "These are the structures' own B3LYP-D4 energies, with no thermal terms, above the reactants' complex. None is on the paths above.", "list": [{"between": ["intermediate 2", "intermediate 1"], "is_a_saddle": true, "energy_kJ_per_mol": 7.9, "changing_bonds_ang": ["O–H 1.27", "F–H 1.15", "O–H 1.15", "O–H 1.21"]}]}, "starts_in_the_search": 9366, "series": ["Si–OH, with OH or F on the centre, in which what changes is the number of F groups on the centre", "Si(OH)₂F–OH with each etchant"], "structures_ang": {"the separate cluster": ["O -1.087 -1.129 0.441", "Si -0.142 0.113 -0.001", "O 1.451 -0.195 -0.054", "O -0.678 0.520 -1.471", "F -0.366 1.325 1.038", "H -0.945 -1.585 1.284", "H 1.980 -0.239 0.757", "H -0.212 1.190 -1.994"], "the reactants' complex": ["O -0.300 2.744 1.182", "Si 0.568 2.117 -0.043", "O -0.157 2.086 -1.486", "F 1.770 3.167 -0.211", "O 1.157 0.671 0.412", "F -2.066 0.302 -1.842", "F -1.532 -2.034 1.538", "O -1.147 -1.764 -1.125", "O 1.545 -1.294 -1.352", "O 0.216 -0.718 2.537", "H -1.053 2.249 1.540", "H 2.170 -1.987 -1.083", "H 0.602 -0.162 1.810", "H -0.890 1.441 -1.652", "H -0.165 -1.683 -1.221", "H -1.313 -1.889 -0.161", "H 1.369 -0.027 -0.268", "H 1.821 -1.031 -2.246", "H -1.666 -0.632 -1.512", "H -0.127 -0.092 3.196", "H -0.803 -1.463 1.988"], "saddle 1": ["O -0.022 2.668 0.657", "Si 0.308 1.651 -0.590", "O -0.372 1.919 -2.062", "F 1.787 2.264 -0.957", "O 0.726 0.107 -0.202", "F -1.692 0.925 -0.111", "F -1.658 -2.571 1.535", "O -2.456 -1.263 -0.523", "O 3.192 -0.785 -0.727", "O 0.178 -1.173 2.040", "H -0.882 2.527 1.079", "H 3.876 -0.284 -0.255", "H 0.372 -0.645 1.208", "H -1.304 1.666 -2.133", "H -2.026 -1.624 -1.319", "H -2.178 -1.842 0.251", "H 1.659 -0.173 -0.418", "H 3.430 -0.697 -1.664", "H -2.065 -0.210 -0.336", "H -0.054 -0.525 2.726", "H -0.820 -1.935 1.800"], "intermediate 1": ["O -2.199 -0.817 1.461", "Si -1.714 -1.044 -0.104", "O -0.199 -1.620 -0.500", "F -2.601 -0.467 -1.346", "O -0.991 0.660 0.009", "F 2.799 0.877 -1.477", "F -2.438 -2.564 -0.237", "O 2.114 -0.501 0.348", "O 0.249 1.649 -2.045", "O 0.672 1.144 2.047", "H -2.665 -1.571 1.850", "H -0.520 1.030 -0.812", "H -0.419 0.864 0.801", "H -0.158 -2.574 -0.672", "H 1.304 -0.975 0.021", "H 2.521 0.271 -0.666", "H 1.763 0.094 1.051", "H -0.037 1.254 -2.883", "H 1.197 1.401 -1.951", "H 0.398 0.817 2.919", "H 0.925 2.072 2.185"], "saddle 2": ["O -1.210 -0.437 0.815", "Si -0.451 -1.875 0.931", "O 1.163 -1.990 1.162", "F -1.215 -3.138 0.278", "O 0.145 -1.632 -1.181", "F -0.859 -2.192 2.487", "F 1.922 1.936 0.630", "O 0.024 1.631 2.093", "O 1.116 0.824 -1.723", "O -1.618 0.970 -1.403", "H -1.363 0.033 -0.055", "H 1.734 -1.932 0.382", "H -0.571 -1.784 -1.818", "H -0.683 1.119 -1.667", "H 0.550 -0.757 -1.429", "H 1.116 1.827 1.251", "H -0.517 0.899 1.701", "H -0.552 2.412 2.106", "H 1.725 0.995 -2.457", "H -1.965 1.846 -1.175", "H 1.510 1.245 -0.927"], "the products' complex": ["O 2.125 -0.479 -0.022", "Si 1.317 -0.897 -1.429", "O -0.185 -1.639 -1.433", "F 1.994 -0.495 -2.867", "O -1.458 1.016 1.540", "F 2.112 -2.407 -1.488", "F 0.536 0.618 -1.396", "O 0.965 0.572 2.201", "O -2.200 -1.089 0.303", "O -1.088 2.589 -0.472", "H -0.443 1.997 -0.914", "H -0.495 0.816 1.857", "H -1.792 0.163 1.061", "H -1.358 1.717 0.803", "H -3.015 -0.944 -0.201", "H 2.749 -1.156 0.281", "H 1.402 0.186 1.398", "H 1.069 -0.093 2.899", "H -1.496 -1.271 -0.372", "H -0.139 -2.606 -1.480", "H -0.600 3.404 -0.273"], "saddle 3": ["O -1.112 -0.429 3.239", "Si -0.130 -0.436 1.939", "O 0.278 1.022 1.274", "F 1.285 -0.786 2.645", "O -0.198 -1.704 0.895", "F -2.364 0.569 -1.343", "F -2.149 0.074 0.902", "O -0.155 1.300 -2.671", "O 1.699 0.861 -1.012", "O 1.887 -1.687 -0.989", "H -2.043 -0.234 3.046", "H -0.478 1.545 0.960", "H -1.015 -1.762 0.374", "H -0.993 1.067 -2.202", "H -2.265 0.343 -0.317", "H -0.240 2.236 -2.912", "H 0.958 1.073 -1.718", "H 1.267 1.015 -0.123", "H 1.863 -0.158 -1.052", "H 1.195 -1.871 -0.313", "H 2.712 -2.040 -0.620"], "intermediate 2": ["O -3.203 -0.290 0.271", "Si -1.662 0.227 0.638", "O -1.088 1.717 0.102", "F -1.104 -0.460 -0.823", "O -0.592 -0.784 1.479", "F 2.822 0.679 -0.043", "F -2.183 0.925 2.122", "O 1.180 1.898 -1.228", "O 1.664 -1.525 0.566", "O 0.657 -2.370 -1.625", "H -3.861 -0.057 0.941", "H 0.767 -1.226 0.987", "H -0.608 -0.669 2.441", "H -1.204 2.440 0.737", "H 0.304 1.857 -0.735", "H 2.079 1.258 -0.578", "H 1.416 2.838 -1.294", "H 2.173 -0.682 0.356", "H 1.388 -1.930 -0.338", "H -0.079 -1.726 -1.545", "H 1.135 -2.120 -2.432"], "saddle 4": ["O 0.548 -1.234 0.371", "Si -0.870 -0.862 1.427", "O -0.373 0.739 1.493", "F -2.269 -0.511 2.313", "O -0.417 -1.985 2.563", "F 2.001 1.756 -1.674", "F -1.808 -1.340 0.156", "O 1.896 1.880 0.708", "O -1.926 -0.040 -2.363", "O 0.630 -0.494 -1.936", "H 1.414 -1.034 0.760", "H -2.215 -0.489 -1.547", "H 0.377 -2.495 2.349", "H -0.941 1.319 2.022", "H 1.039 1.466 1.019", "H 1.888 2.795 1.032", "H 1.958 1.844 -0.631", "H -2.331 -0.543 -3.087", "H 1.129 0.364 -1.940", "H 0.589 -0.848 -0.831", "H -0.320 -0.289 -2.204"], "intermediate 3": ["O 0.026 -0.848 -0.785", "Si -0.895 0.455 -1.725", "O -0.771 1.457 -0.397", "F -2.147 -0.593 -1.733", "O 0.312 0.336 -2.850", "F 2.078 0.622 2.373", "F -1.781 1.582 -2.617", "O -0.296 0.706 2.149", "O 2.484 -0.381 -0.117", "O -1.114 -1.835 1.431", "H 0.995 -0.655 -0.538", "H -1.196 2.322 -0.500", "H 0.216 0.937 -3.604", "H -2.066 -2.021 1.384", "H 2.453 0.020 0.781", "H -0.418 -1.251 0.013", "H -0.620 -0.223 2.097", "H 1.031 0.661 2.295", "H 2.889 0.292 -0.686", "H -0.470 1.056 1.236", "H -0.710 -2.640 1.794"]}, "run_times": ["search by a learned potential (OrbMol-v2) plus a model of solvation, 2 runs (13 to 21 atoms): 159 to 1,239 s each on 16 vCPUs (AMD EPYC).", "convergence of saddles, with the descents to their ends, by B3LYP-D4 in C-PCM water, in PySCF, 5 runs (21 atoms): 194 to 695 s each on 8 vCPUs (AMD EPYC, Intel Xeon).", "relaxation of the lowest candidates by B3LYP-D4 in C-PCM water, in PySCF, 6 runs (21 atoms): 52 to 398 s each on 8 vCPUs (AMD EPYC, Intel Xeon).", "vibrations by B3LYP-D4 in C-PCM water, in PySCF, 10 runs (21 atoms): 294 to 596 s each on 16 vCPUs (AMD EPYC, Intel Xeon).", "def2-TZVPD single points in PySCF, in four functionals in SMD water, and in ωB97M-V also in C-PCM and a vacuum, 16 runs (2 to 21 atoms): 11 to 674 s each on 4 vCPUs (AMD EPYC).", "search by a learned potential (OrbMol-v2) plus a model of solvation, 4 runs (2 to 8 atoms): 10 to 142 s each on 4 vCPUs (AMD EPYC).", "relaxation of the lowest candidates by B3LYP-D4 in C-PCM water, in PySCF, 5 runs (2 to 13 atoms): 12 to 132 s each on 4 vCPUs (AMD EPYC).", "vibrations by B3LYP-D4 in C-PCM water, in PySCF, 5 runs (2 to 13 atoms): 7 to 175 s each on 4 vCPUs (AMD EPYC)."]}